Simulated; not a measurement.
{"subject": "Diffusion of one Co adatom on Cu(110) under 1.5% of biaxial tension", "series": ["Adatoms on Cu(110) under 1.5% of biaxial tension, in which the adatom changes", "Co adatoms on Cu(110), under strain, in which the biaxial strain changes"], "substrate": "The cell has Cu₈₄ and one adatom, in 10.22 × 10.84 Å at 90°, and is 23.1 Å high. It was cut from the fcc crystal (a = 3.561 Å in r²SCAN+rVV10), with close-packed rows along x, and its lowest 36 atoms are held. The clean slab was relaxed in each semilocal method, also from one random shake, which found nothing lower by over 0.02 eV. No other reconstruction was tried, whatever the real face does.", "method": {"r²SCAN+rVV10": "Plane-wave PAW in the DFT code, with a cutoff of 510 eV (the middle of a smooth one), 3 × 3 k-points centred on Γ, Gaussian smearing of 0.15 eV extrapolated to zero, and a dipole correction. Spin is collinear, with a free moment. Each site and saddle is converged to 0.03 eV/Å on DFT's own forces, and each saddle's DFT curvature along its path is negative or nearly zero, unless a doubt says otherwise. Forces had an SCF tolerance of 1e-6 eV an atom, which is looser than the default. Each energy had the default, and the program's search for lower electronic states.", "PBEsol": "Converged in the same way at its own lattice constant (+0.1%), with a cutoff of 420 eV. Its points began at r²SCAN+rVV10's, and it had no search of its own for other sites or paths.", "RPBE": "Converged in the same way at its own lattice constant (+3.2%), with a cutoff of 420 eV. Its points began at r²SCAN+rVV10's, and it had no search of its own for other sites or paths.", "search": "The learned potential PET-OMat-S v1.0.0, corrected to this case's 29 r²SCAN+rVV10 points, proposed the structures. From 7 unlike places it found 2 sites and traced 4 paths between sites, and 2 exchanges with one surface atom, of which DFT followed the lowest if it came within about 0.6 eV of the hops. Every energy here is DFT's, but which sites a saddle joins, and the stability of each point in other directions, rest on that corrected potential.", "left_out": "The energies have no zero-point or thermal part, and no spin–orbit coupling. The cell is neutral, and the surface has no defects but those named."}, "known_errors": ["No measurement on a strained, capped, alloyed or partly covered metal was compared. Against 87 measured barriers on flat faces, mostly of metals, r²SCAN+rVV10's median error is 26% (0.08 eV), more often too high than too low, which misses our mark of 20%. Between cases that share an adatom or a substrate and differ by over 0.1 eV, it has the right order in 169 of 186 pairs, with a mean error of 47% of the mean difference. The measurements have errors too, and those of different laboratories sometimes differ severalfold. On the 67 that all three have, the median errors are 25% in r²SCAN+rVV10, 26% in PBEsol and 19% in RPBE.", "Against 26 measured adsorption energies of metal atoms, nearly all on metals, r²SCAN+rVV10's median error is 26% (0.53 eV; always guessing the measured median gives 15%), and it binds too strongly in 21. That misses our mark of 10%.", "A harder search from other starts, begun on another potential, was made for 24 random cases of this sort. It changed none of 31 barriers by over 0.03 eV, and 2 more had a value in only one of the searches. Rearranged structures are only met by chance, and it met one over 0.1 eV below the usual search's lowest in 1 of those cases. In one its lowest site was 1.6 eV (20%) higher.", "In 15 random cases on flat metals, two more layers with a finer k-mesh and more vacuum changed barriers by a mean of 0.01 eV (2% of their mean size) and at most 0.03 eV, and adsorption energies by a mean of 0.04 eV (1% or less of their mean size) and at most 0.14 eV. In 1 case the larger cell gave no barrier. In one more the two cells' lowest sites were unlike structures, 2.8 eV apart.", "In 11 random cases on flat metals, a wider cell changed barriers by a mean of 0.01 eV (3% of their mean size) and at most 0.07 eV, and adsorption energies by a mean of 0.04 eV (1% of their mean size) and at most 0.11 eV. In one more the two cells' lowest sites were unlike structures, 1.1 eV apart."], "meanings": "An adsorption energy is from the clean slab and the free atom, and is negative where the atom binds. A barrier for hopping is the highest saddle on the lowest route that was found from the adatom's lowest site to a copy of it, less that site's energy. A structure counts as rearranged, and not as a site, if an atom of the slab has left its place, or if the adatom lies over 2 Å below where it would touch the slab from above (by covalent radii). In an exchange the adatom takes a surface atom's place, and that atom becomes the adatom. Its barrier also counts from the lowest site.", "doubts": ["Some of these results are doubtful; see the notes after them."], "energies_eV": {"barrier for hopping, in the easiest direction": {"r²SCAN+rVV10": 0.345, "PBEsol": 0.344, "RPBE": 0.304}, "barrier for hopping, in any other direction": {"r²SCAN+rVV10": 1.47, "PBEsol": 1.66, "RPBE": 1.277}, "barrier for exchange with a surface atom": {"r²SCAN+rVV10": 0.373, "PBEsol": 0.389, "RPBE": 0.317}, "adsorption energy": {"r²SCAN+rVV10": -3.798, "PBEsol": -4.142, "RPBE": -2.993}, "adsorption energy in the rearranged structure": {"r²SCAN+rVV10": -3.861}}, "agreement_between_methods": ["The barrier for hopping spans 0.041 eV among these 3 methods, or 12% of their mean size.", "The adsorption energy spans 1.149 eV among these 3 methods, or 32% of their mean size.", "Of the easiest hop and exchange, the easiest hop is lower in r²SCAN+rVV10 and PBEsol, while the two lie within 0.02 eV in RPBE.", "They agree on the sign of each energy that more than one of them gives."], "rates_per_second": {"about": "At 25, 100, 250 and 400 °C, for crossing one copy of that saddle from the site that its barrier counts from, by transition-state theory with no tunnelling or recrossing. Every method takes r²SCAN+rVV10's prefactors, which treat the adatom alone, on a held slab, as a quantum harmonic oscillator. The prefactors haven't been checked against measurements, and an error of 0.1 eV in a barrier changes a rate 49-fold at 25 °C and 5.6-fold at 400 °C.", "hopping, in the easiest direction": {"prefactor": "2.5e12, 2.5e12, 2.5e12, 2.5e12 (from vibrations of 2.7, 4.9 and 5.8 THz at the site, and 5.3 and 5.7 THz across the saddle)", "r²SCAN+rVV10": "3.7e6, 5.5e7, 1.2e9, 6.6e9", "PBEsol": "3.9e6, 5.7e7, 1.2e9, 6.7e9", "RPBE": "1.8e7, 2.0e8, 3.0e9, 1.3e10", "fastest_over_slowest": "4.9, 3.6, 2.5, 2"}, "hopping, in any other direction": {"prefactor": "3.6e12, 3.6e12, 3.6e12, 3.6e12 (from vibrations of 2.7, 4.9 and 5.8 THz at the site, and 3.9 and 5.5 THz across the saddle)", "r²SCAN+rVV10": "5.1e-13, 5.0e-8, 2.5e-2, 3.5e1", "PBEsol": "3.2e-16, 1.4e-10, 3.6e-4, 1.3e0", "RPBE": "9.4e-10, 2.0e-5, 1.8e0, 9.8e2", "fastest_over_slowest": "3.0e6, 1.5e5, 4.9e3, 7.4e2"}, "exchange with a surface atom": {"prefactor": "2.5e12, 2.5e12, 2.5e12, 2.5e12 (assumed to be that for hopping in the easiest direction, so these rates may be tenfold off or more)", "r²SCAN+rVV10": "1.3e6, 2.3e7, 6.4e8, 4.1e9", "PBEsol": "6.7e5, 1.4e7, 4.5e8, 3.1e9", "RPBE": "1.1e7, 1.3e8, 2.2e9, 1.1e10", "fastest_over_slowest": "16, 9.4, 4.9, 3.5"}}, "routes_in_r²SCAN+rVV10": {"barrier for hopping, in the easiest direction": "The route runs along the close-packed rows. On the corrected potential the route has 1 move, of 2.6 Å, and advances by (-2.6, 0.0) Å.", "barrier for hopping, in any other direction": "The route runs across the close-packed rows. On the corrected potential the route has 3 moves, of 1.5, 2.3 and 1.5 Å, and advances by (0.0, 3.6) Å.", "barrier for exchange with a surface atom": "On the corrected potential the Cu atom that is pushed out ends 4.5 Å from where the adatom was, across the close-packed rows."}, "sites_and_saddles_in_r²SCAN+rVV10": {"lowest site": {"place": "a hollow of the trough", "nearest_neighbours_A": "1 Cu at 2.32, 2 Cu at 2.47, 2 Cu at 2.48", "height_over_the_clean_slab's_outermost_atom_A": 1.1, "most_displaced_atom_of_the_slab": "Cu, by 0.12 Å", "adatom's_Bader_charge_e": 0.16, "adatom's_Hirshfeld_moment_muB": 2.05, "cell's_moment_muB": 2.08, "change_in_the_work_function_eV": -0.12, "atoms_around_the_adatom_A": "Co 0.00 0.00 0.00; Cu 0.00 0.00 -2.32; Cu -1.27 -1.83 -1.07; Cu -1.27 1.83 -1.07; Cu 1.28 -1.83 -1.07; Cu 1.28 1.83 -1.07; Cu -2.55 0.00 -2.18; Cu 2.56 0.00 -2.18; Cu -1.28 -1.82 -3.51; Cu -1.28 1.82 -3.51; Cu 1.29 -1.82 -3.51; Cu 1.29 1.82 -3.51"}, "saddle of the hop in the easiest direction": {"energy_over_the_lowest_site_eV": 0.345, "place": "a long bridge, in the trough", "nearest_neighbours_A": "2 Cu at 2.32, 2 Cu at 2.47", "height_over_the_clean_slab's_outermost_atom_A": 1.06, "most_displaced_atom_of_the_slab": "Cu, by 0.27 Å", "adatom's_Bader_charge_e": 0.17, "adatom's_Hirshfeld_moment_muB": 2.07, "cell's_moment_muB": 2.08, "change_in_the_work_function_eV": -0.15, "adatom's_rough_share_of_the_motion_along_the_path": 0.83, "atoms_around_the_adatom_A": "Co 0.00 0.00 0.00; Cu 0.02 2.07 -1.05; Cu -0.02 -2.07 -1.05; Cu 1.25 0.01 -2.12; Cu -1.25 -0.01 -2.12; Cu 2.49 -1.80 -1.02; Cu -2.49 1.80 -1.02; Cu 2.53 1.82 -1.02; Cu -2.53 -1.82 -1.02; Cu 0.00 -1.83 -3.46; Cu 0.00 1.83 -3.46"}, "saddle of the hop in another direction": {"energy_over_the_lowest_site_eV": 1.47, "place": "a short bridge, on a row", "nearest_neighbours_A": "2 Cu at 2.31", "height_over_the_clean_slab's_outermost_atom_A": 1.83, "most_displaced_atom_of_the_slab": "Cu, by 0.10 Å", "adatom's_Bader_charge_e": 0.16, "adatom's_Hirshfeld_moment_muB": 2.21, "cell's_moment_muB": 2.27, "change_in_the_work_function_eV": -0.35, "adatom's_rough_share_of_the_motion_along_the_path": 0.96, "atoms_around_the_adatom_A": "Co 0.00 0.00 0.00; Cu -1.37 0.00 -1.86; Cu 1.37 0.00 -1.86; Cu 0.00 -1.79 -2.91; Cu 0.00 1.80 -2.91; Cu -1.28 -3.61 -1.82; Cu 1.28 -3.61 -1.82; Cu -1.28 3.61 -1.82; Cu 1.28 3.61 -1.82; Cu -3.85 0.00 -1.82; Cu 3.85 0.00 -1.82"}, "saddle of the exchange": {"energy_over_the_lowest_site_eV": 0.373, "nearest_neighbours_A": "1 Cu at 2.34, 1 Cu at 2.36, 1 Cu at 2.44, 1 Cu at 2.48, 1 Cu at 2.63", "height_over_the_clean_slab's_outermost_atom_A": 0.83, "most_displaced_atom_of_the_slab": "Cu, by 0.97 Å, with its neighbours 1 Cu at 2.33, 1 Cu at 2.35, 1 Co at 2.36, 1 Cu at 2.57, 1 Cu at 2.60, 1 Cu at 2.69 Å", "adatom's_Bader_charge_e": 0.16, "adatom's_Hirshfeld_moment_muB": 2.07, "cell's_moment_muB": 2.09, "change_in_the_work_function_eV": -0.07, "adatom's_rough_share_of_the_motion_along_the_path": 0.47, "atoms_around_the_adatom_A": "Co 0.00 0.00 0.00; Cu 1.03 0.44 -2.06; Cu -0.33 -2.30 -0.41; Cu -0.28 2.28 -0.82; Cu -1.53 0.39 -1.91; Cu 2.08 -1.40 -0.80; Cu -2.72 -1.46 -0.80; Cu 2.24 2.17 -0.81; Cu -0.27 -1.45 -3.15; Cu -2.82 2.19 -0.82; Cu -0.28 2.22 -3.25; Cu 1.06 -3.29 -2.03; Cu 3.55 0.36 -1.93"}, "end of the exchange": {"nearest_neighbours_A": "2 Cu at 2.48, 1 Cu at 2.50, 1 Cu at 2.51, 1 Cu at 2.52, 1 Cu at 2.56, 1 Cu at 2.57, 1 Cu at 2.58", "height_over_the_clean_slab's_outermost_atom_A": 0.08, "most_displaced_atom_of_the_slab": "Cu, by 2.50 Å, with its neighbours 1 Cu at 2.32, 1 Cu at 2.45, 1 Cu at 2.46, 1 Cu at 2.47, 1 Co at 2.48 Å", "place": "in the place of the atom that it pushed out", "adatom's_Bader_charge_e": 0.2, "adatom's_Hirshfeld_moment_muB": 2.0, "cell's_moment_muB": 2.13, "change_in_the_work_function_eV": -0.07, "atoms_around_the_adatom_A": "Co 0.00 0.00 0.00; Cu -1.32 -1.83 1.02; Cu 0.02 0.00 -2.48; Cu -1.27 1.79 -1.18; Cu 1.29 1.79 -1.19; Cu 1.29 -1.82 -1.16; Cu -2.56 -0.01 -0.06; Cu -1.28 -1.82 -1.29; Cu 2.58 0.00 -0.08; Cu -2.55 0.00 -2.49; Cu 2.57 -0.02 -2.48; Cu 0.01 3.59 -0.08; Cu -0.01 -3.63 -0.05"}}, "clean_surface": {"work_function_eV": {"r²SCAN+rVV10": 4.48, "PBEsol": 4.52, "RPBE": 4.22}, "top_layer's_d_band_centre_from_the_Fermi_level_eV": {"r²SCAN+rVV10": {"Cu": -2.39}}}, "free_atom": {"moment_muB": {"r²SCAN+rVV10": 3.0, "PBEsol": 3.0, "RPBE": 3.0}}, "notes_on_the_results": {"doubts": ["The search met a structure in which the atom has gone beneath the surface, or displaced or reacted with its atoms, and which is 0.06 eV lower in r²SCAN+rVV10. So any barriers are those of a metastable adatom. In r²SCAN+rVV10 that structure is the exchange's end."]}, "run_times": ["r²SCAN+rVV10 relaxation of a bulk metal in the DFT code (1 atoms): 8 s on 8 vCPUs (AMD EPYC).", "r²SCAN+rVV10 relaxation of a clean slab (84 atoms): 419 s on 16 vCPUs (AMD EPYC).", "search for sites and paths on the learned potential PET-OMat-S v1.0.0 (85 atoms): 163 s on 8 vCPUs (AMD EPYC).", "r²SCAN+rVV10 single points that steer the search in the DFT code, 5 runs (85 atoms): 25 to 46 s each on one H100.", "search for sites and paths on the learned potential PET-OMat-S v1.0.0, corrected to the DFT points so far, 3 runs (85 atoms): 196 to 333 s each on 8 vCPUs (AMD EPYC, Intel Xeon).", "r²SCAN+rVV10 points that settle a minimum, and its search for lower states, in the DFT code, 2 runs (85 atoms): 58 to 74 s each on one H100.", "r²SCAN+rVV10 points that settle a saddle, and its search for lower states, in the DFT code, 4 runs (85 atoms): 58 to 343 s each on one H100.", "r²SCAN+rVV10 single point of a clean slab, with the search for lower states, in the DFT code (84 atoms): 41 s on one H100.", "r²SCAN+rVV10 states of a free atom in the DFT code (1 atoms): 152 s on 8 vCPUs (AMD EPYC).", "r²SCAN+rVV10 single points for the adatom's vibrations in the DFT code, 3 runs (85 atoms): 79 to 91 s each on one H100.", "PBEsol relaxation of a bulk metal in the DFT code (1 atoms): 7 s on 8 vCPUs (AMD EPYC).", "PBEsol relaxation of a clean slab, 2 runs (84 atoms): 74 to 905 s each on 16 vCPUs (Intel Xeon).", "PBEsol single point of a clean slab, with the search for lower states, in the DFT code (84 atoms): 479 s on 16 vCPUs (AMD EPYC).", "PBEsol states of a free atom in the DFT code (1 atoms): 26 s on 8 vCPUs (AMD EPYC).", "PBEsol points that settle a minimum, and its search for lower states, in the DFT code (85 atoms): 44 s on one H100.", "PBEsol points that settle a saddle, and its search for lower states, in the DFT code, 4 runs (85 atoms): 43 to 90 s each on one H100.", "RPBE relaxation of a bulk metal in the DFT code (1 atoms): 6 s on 8 vCPUs (AMD EPYC).", "RPBE relaxation of a clean slab, 2 runs (84 atoms): 24 to 613 s each on 16 vCPUs (Intel Xeon).", "RPBE single point of a clean slab, with the search for lower states, in the DFT code (84 atoms): 561 s on 16 vCPUs (Intel Xeon).", "RPBE states of a free atom in the DFT code (1 atoms): 30 s on 8 vCPUs (AMD EPYC).", "RPBE points that settle a minimum, and its search for lower states, in the DFT code (85 atoms): 64 s on one H100.", "RPBE points that settle a saddle, and its search for lower states, in the DFT code, 4 runs (85 atoms): 57 to 80 s each on one H100."]}